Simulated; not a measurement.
{"formula": "Ca2Ni3RhSb4", "space_group": "P-4m2", "property": "relaxed structure and formation energy", "method": {"name": "r²SCAN", "program": "dft", "known_error": "On compounds other than oxides and halides in our tests, it missed measured formation enthalpies by 0.06 eV per atom and volumes by 1.6% on average. Its competing phases and elements may have used any of our builds. Put on one zero, their energies agreed within 0.13 meV per atom in nine of ten, but about one magnetic run in fifty ended in another state."}, "notes": ["A learned potential took the relaxation's first steps, and DFT finished it. No distortion of lower symmetry was looked for, except any that an order of spins or orbitals brings, so the crystal may be unstable against one.", "The values with spin–orbit coupling rest on a further run, with no atom moved. All the others leave it out.", "The hull is built from a list of measured and predicted phases of these elements, in the same method. Most of those were relaxed by a learned potential and then loosely by DFT, which in a few left the potential's cell as it was.", "In our tests the cohesive energies of 22 transition metals missed by 0.4 eV per atom on average, and a compound carries its elements' errors in proportion.", "The states at the Fermi level are averaged over about 0.1 eV.", "A label such as Ni1 counts that element's sites, in the structure's order.", "Our list of phases has no other structure of this formula, so none was compared."], "structure": {"cell": {"a": 4.442, "c": 10.182}, "sites": [["Ca", "2g", 0, 0.5, 0.2422], ["Ni", "1a", 0, 0, 0], ["Ni", "2g", 0, 0.5, 0.6233], ["Rh", "1b", 0.5, 0.5, 0], ["Sb", "1c", 0.5, 0.5, 0.5], ["Sb", "1d", 0, 0, 0.5], ["Sb", "2g", 0, 0.5, 0.8676]], "relaxed_in": "r²SCAN", "before_relaxation": {"source": "a calculated one from the Alexandria database", "space_group": "P-4m2", "cell": {"a": 4.493, "c": 10.211}, "sites": [["Ca", "2g", 0, 0.5, 0.2402], ["Ni", "1a", 0, 0, 0], ["Ni", "2g", 0, 0.5, 0.624], ["Rh", "1b", 0.5, 0.5, 0], ["Sb", "1c", 0.5, 0.5, 0.5], ["Sb", "1d", 0, 0, 0.5], ["Sb", "2g", 0, 0.5, 0.8686]]}}, "values": {"formation_energy_eV_per_atom": -0.579, "energy_above_hull_meV_per_atom": 30, "cohesive_energy_eV_per_atom": 3.95, "band_gap_eV": 0.0, "states_at_fermi_level_per_eV_per_atom": 0.63, "unenhanced_sommerfeld_coefficient_mJ_per_K2_per_mol_of_atoms": 1.49, "density_g_per_cm3": 6.99, "volume_Å3_per_atom": 20.09, "magnetic_order": "none", "formation_energy_with_spin_orbit_eV_per_atom": -0.576, "band_gap_with_spin_orbit_eV": 0.0, "states_at_fermi_level_with_spin_orbit_per_eV_per_atom": 0.64, "dimensions_of_bonding": 3, "is_polar": false, "nearest_neighbours_Å": {"Ni–Sb": 2.49, "Rh–Sb": 2.6, "Ca–Ni": 3.32}, "neighbours": {"Ca": "6 Ni (2 at 3.32 and 4 at 3.43 Å), 2 Rh at 3.32 Å and 8 Sb (4 at 3.33 and 4 at 3.44 Å) [1 more Sb at 3.81 Å]", "Ni1": "4 Sb at 2.60 Å, 4 Rh at 3.14 Å and 4 Ca at 3.32 Å", "Ni2": "5 Sb (1 at 2.49 and 4 at 2.55 Å) and 4 Ca at 3.43 Å", "Rh": "4 Sb at 2.60 Å, 4 Ni at 3.14 Å and 4 Ca at 3.32 Å", "Sb1 and Sb2": "4 Ni at 2.55 Å, 4 Sb at 3.14 Å and 4 Ca at 3.44 Å [distorted cuboctahedron]", "Sb3": "3 Ni (1 at 2.49 and 2 at 2.60 Å), 2 Rh at 2.60 Å and 4 Ca at 3.33 Å [1 more Ca at 3.81 Å]"}, "lowest_mixture_of_other_formulas": [{"formula": "NiSb", "space_group": "P6_3/mmc", "share_of_atoms": 0.414, "formation_energy_eV_per_atom": -0.255, "structure_is_from": "the Materials Project"}, {"formula": "Ca4Sb3", "space_group": "Pbam", "share_of_atoms": 0.25, "formation_energy_eV_per_atom": -1.208, "structure_is_by_analogy": true}, {"formula": "Ca4Rh7Sb6", "space_group": "Im-3m", "share_of_atoms": 0.243, "formation_energy_eV_per_atom": -0.829, "structure_is_from": "Alexandria"}, {"formula": "Ni", "share_of_atoms": 0.093}], "energy_above_that_mixture_meV_per_atom": 30}, "notes_on_the_results": {"notes": ["The formation energy is relative to fcc Ca, ferromagnetic fcc Ni, fcc Rh and rhombohedral Sb.", "No lower state came from starting with parallel or opposed spins."]}, "run_times": {"relaxation_and_ground_state": ["The learned potential PET-OMat, first guess at the structure, which DFT may not use (10 atoms): 9 s on 4 vCPUs (Intel Xeon).", "r²SCAN single point, 9 runs (10 atoms): from 10 s (192 k-points, light settings) to 27 s (75 k-points, spin-polarised) on 4 vCPUs (AMD EPYC), summing to 2.6 min.", "r²SCAN single point, 3 runs (20 atoms, spin-polarised, light settings): from 21 s (98 k-points) to 30 s (128 k-points) on 16 vCPUs (AMD EPYC), summing to 78 s.", "r²SCAN relaxation (10 atoms, 196 k-points, 4 steps): 10 s on 16 vCPUs (Intel Xeon).", "r²SCAN single point with band energies (10 atoms, 256 k-points, bands at 115 k-points): 15 s on 16 vCPUs (AMD EPYC).", "r²SCAN single point with density of states (10 atoms, 147 k-points, 1,176-point k-mesh for the density of states): 16 s on 16 vCPUs (AMD EPYC).", "r²SCAN+SOC single point with density of states (10 atoms, 147 k-points, 1,176-point k-mesh for the density of states): 45 s on 16 vCPUs (AMD EPYC).", "Together these used 55 vCPU-minutes."]}}